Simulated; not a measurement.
{"formula": "TiSe2", "space_group": "P-3m1", "property": "the elastic constants, and the bulk, shear and Young's moduli", "method": {"name": "small strains, starting from the crystal as relaxed in MS2", "program": "VASP 6.6.1", "run_in": "MS2", "as_run": ["VASP strained the relaxed crystal, in MS2."], "by_quantity": ["bulk modulus: MS2, Hill's mean"], "in_general": "The cell is strained slightly along each independent direction, its atoms are relaxed, and the elastic constants are read from the stresses, in the ground state's own method and magnetic order. The moduli are Hill's means for a dense polycrystal at 0 K. They say how a perfect crystal gives at first, and nothing of when it yields or breaks. Our DFT code, VASP or ABINIT gives the forces and stresses, and our own scripts fit the constants to them. Outside our DFT code they also relax the atoms, and they correct VASP's stress for its cutoff."}, "notes": ["VASP strained the relaxed crystal, in MS2."], "caution": "Some of these results are doubtful; see the notes after them.", "values": {"bulk_modulus_in_GPa": 22, "shear_modulus_in_GPa": 18, "Young's_modulus_in_GPa": 42}, "structure": {"cell": {"a": 3.539, "c": 6.376}, "sites": [["Ti", "1a", 0, 0, 0], ["Se", "2d", "1/3", "2/3", 0.2395]], "relaxed_in": "MS2", "starting_structure": "a measured one from the Crystallography Open Database"}, "notes_on_the_results": {"notes": ["Elastic constants in GPa (atoms relaxed under strains of about 2%, x along a and y in the plane of a and b): C₁₁ = 103, C₁₂ = 20.0, C₁₃ = 4.5, C₃₃ = 15.4, C₄₄ = 6.9, C₁₄ = −2.1.", "A polycrystal, by Hill's mean: bulk modulus 22.3 GPa, shear modulus 17.6 GPa, Young's modulus 41.7 GPa, Poisson's ratio 0.19. The crystal is so anisotropic that the mean is only a rough guide, since Reuss's and Voigt's bounds put the bulk modulus between 13.7 and 31.0 GPa and the shear modulus between 11.2 and 23.9 GPa."]}, "run_times": {"this_calculation": ["The learned potential PET-OMat, finite-difference Hessian to precondition DFT's relaxation, 4 runs (3 atoms): 11 s each on 4 vCPUs (AMD EPYC), summing to 44 s.", "VASP, MS2 relaxation in a fixed cell for the elastic constants, 4 runs (3 atoms, 5,292 k-points): from 7.2 min to 7.7 min (both of those: 3 steps) on 32 vCPUs, summing to 30 min.", "Together these used 16 vCPU-hours."]}}